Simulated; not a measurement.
{"formula": "Sc2RuRh", "space_group": "P4/mmm", "property": "orbital make-up of the electronic states", "method": {"name": "r²SCAN, with Löwdin's projections of the states", "program": "our DFT code", "known_error": "In our tests on 61 crystals, our DFT code and VASP agreed within 0.05 eV on a centre and 1 point on a share nine times in ten, but another choice of orbitals often changes a share by 10 to 60% of itself, and typically moves a centre by 0.1 eV, or by 0.3 for an early metal's d and 0.7 for a metal's p."}, "notes": ["Our DFT code projects the states on free atoms' orbitals, made orthogonal by Löwdin's method, and our own script averages over energy, so counts and shares are approximate.", "A shell's centre is the mean energy of the middle 80% of its filled states, over all its element's atoms, and its marks are the means around their 10% and 90% points. Its count includes its share of the bonds, so a formally empty shell has one too.", "Energies are from the Fermi level, and states are counted down to −12 eV, or −17 for Sc 3d. A shell may have gaps between its marks, so its centre is a mean and needn't be a level. Weight in a distant band can pull a mark far out, and the centre too.", "Densities of states are of both spins, and are converged to about 5%, except beside narrow peaks and in dips. Those at the Fermi level are averaged over about 0.1 eV, so beside a steep edge they take in its tail.", "The rest of the states lies in shells that aren't named, such as most elements' outer s, or in no orbital, as between the atoms. Most metals' empty p shells aren't projected on, so their neighbours' counts and shares take in part of that weight.", "The d shell of Sc is wide enough to take in part of the neighbours' states, so its weight in the filled states and at the Fermi level can be too high."], "values": {"filled_shells": {"Sc 3d": {"electrons_per_atom": 1.8, "centre_eV": -2.07, "lower_mark_eV": -3.5, "upper_mark_eV": -0.5}, "Ru 4d": {"electrons_per_atom": 7.6, "centre_eV": -1.79, "lower_mark_eV": -3.2, "upper_mark_eV": -0.7}, "Rh 4d": {"electrons_per_atom": 8.4, "centre_eV": -2.44, "lower_mark_eV": -3.5, "upper_mark_eV": -1.2}}, "states_at_the_fermi_level_per_eV_per_atom": 0.49, "mean_states_per_eV_per_atom_in_ranges_from_the_fermi_level": {"−1.5 to 0 eV": 1.11, "−0.3 to 0 eV": 0.51, "0 to 0.3 eV": 0.42, "0 to 1.5 eV": 0.34}, "shares_at_the_fermi_level_percent": {"Sc 3d": 43, "Ru 4d": 15, "Rh 4d": 15, "the rest": 28}, "states_at_the_fermi_level_per_eV_per_atom_of_its_element": {"Sc 3d": 0.41, "Ru 4d": 0.29, "Rh 4d": 0.29}}, "structure": {"cell": {"a": 3.201, "c": 6.391}, "sites": [["Sc", "2g", 0, 0, 0.245], ["Ru", "1c", 0.5, 0.5, 0], ["Rh", "1d", 0.5, 0.5, 0.5]], "relaxed_in": "r²SCAN", "starting_structure": "a calculated one from the Alexandria database"}, "ground_state": {"method": "r²SCAN", "program": "our DFT code", "energy_above_hull_meV_per_atom": 0, "magnetic_order": "none"}, "notes_on_the_results": {"notes": ["Within 1.5 eV of the Fermi level the density of states, per eV and atom and averaged over about 0.1 eV, is highest (1.73) at −1.35 eV. Within 1.5 eV of the Fermi level it is lowest (0.17) at +0.70 eV."]}, "run_times": {"this_property": ["Our DFT code, r²SCAN single point with density of states (4 atoms, 726 k-points, 4,400-point k-mesh for the density of states): 18 s on 4 vCPUs (AMD EPYC)."]}}